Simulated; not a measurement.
{"formula": "CaAg2GeSe4", "space_group": "I222", "property": "refractive index and optical absorption", "method": {"name": "r²SCAN+rVV10 by independent particles, moved to HSE06's gap, without excitons, local fields, phonons or spin–orbit coupling", "program": "dft", "known_error": "In our tests on 54 crystals with direct gaps over 1.2 eV, it missed the refractive index measured below the gap by 3% on average, while Abbe numbers were about a quarter too high, and absorption near the edge was often only half the measured."}, "notes": ["The onsets share the error of HSE06's gap. In our tests on 80 compounds of Cu or Ag, HSE06 missed the measured gap by 0.35 eV on average, and was usually too narrow.", "Coordinates of k are in the reciprocal axes of the conventional cell.", "The remaining notes are on the crystal's structure and ground state.", "r²SCAN+rVV10 puts Cu's and Ag's filled d levels too high, so such a compound's gap is typically 0.6 to 1.1 eV too narrow, and can close."], "caution": "Some of these results are doubtful; see the notes after them.", "structure": {"cell": {"a": 7.121, "b": 7.367, "c": 7.431}, "sites": [["Ag", "4g", 0, 0.2997, 0], ["Ca", "2b", 0.5, 0, 0], ["Ge", "2c", 0, 0, 0.5], ["Se", "8k", 0.191, 0.1847, 0.3157]], "relaxed_in": "r²SCAN+rVV10", "starting_structure": "a calculated one, made by putting other elements into a structure from the Materials Project or the Crystallography Open Database and relaxing it with the learned potential PET-OMat"}, "values": {"refractive_index_at_long_wavelengths": 2.74, "electronic_permittivity": 7.51, "refractive_index_at_589_nm": 3.07, "refractive_index_at_589_nm_by_polarisation": {"along a": 3.17, "along b": 2.8, "along c": 3.22}, "birefringence_at_long_wavelengths": 0.262, "birefringence_at_589_nm": 0.42, "abbe_number": null, "onset_of_direct_absorption_at_1_per_μm_eV": 1.89, "onset_above_band_gap_eV": 1.26, "onset_of_direct_absorption_at_10_per_μm_eV": 2.66, "direct_absorption_at_589_nm_per_μm": 1.7, "efficiency_of_an_ideal_solar_cell_0.5_μm_thick_by_direct_absorption_percent": 8.4}, "ground_state": {"method": "r²SCAN+rVV10", "program": "dft", "energy_above_hull_meV_per_atom": 45, "magnetic_order": "none"}, "notes_on_the_results": {"notes": ["Every transition is moved up by 0.54 eV, which makes the least direct gap 0.72 eV, as in HSE06. The band gap in HSE06 is 0.63 eV, and without phonons nothing is absorbed between the two.", "The transition across r²SCAN+rVV10's least direct gap, at the zone-boundary point k = (0, 0, 1), is weak: its Kane energy 2|p|²/m is 0.02 eV, as a mean over polarisations (0.00 along a, 0.07 along b and 0.00 along c). The first transition at that point whose mean Kane energy is 1 eV or more lies 2.22 eV higher.", "Direct absorption that is under 1 per μm, but can still matter in a thick piece, begins at the least direct gap of 0.72 eV.", "Some polarisation reaches 1 per μm at 1.56 eV, and at 2.19 eV all of them do, a spread of 0.62 eV. By axis, it is first reached at 1.56 eV along a, 2.19 eV along b and 2.03 eV along c.", "Up to 8 eV, the mean ε₂, smoothed, has peaks of 8.1 at 3.7 eV, 9.0 at 4.6 eV and 9.9 at 5.9 eV.", "Light of 589 nm lies above the direct gap, so the index there is the real part of a complex one, which we haven't tested and which can change fast with the wavelength. The mean index rises by 0.3198 from 656 to 486 nm, for an Abbe number of 6.5, which doesn't count, since the crystal absorbs at or near those wavelengths.", "Sunlight (AM1.5G) offers 61.4 mA/cm² above the band gap of 0.63 eV, of which a film 500 nm thick on a mirror, with no reflection at its front, absorbs 27.3 by direct transitions. With only the radiative loss of a perfect absorber with that gap, a film's efficiency would be 8.4%. That is as uncertain as the absorption near the edge.", "The shift exceeds the gap that it corrects, so the strength of the absorption near the edge is uncertain."]}, "run_times": {"this_property": ["HSE06 single point with band energies, 2 runs (8 atoms, 96 k-points): 84 s (bands at 5 k-points) and 2.0 min (bands at 1 k-point) on 16 vCPUs.", "HSE06 single point (8 atoms, 96 k-points): 14 min on 16 vCPUs (AMD EPYC).", "r²SCAN+rVV10 single point with independent-particle optics, 2 runs (8 atoms, 192 k-points): 36 s (1 k-point for the optics, 16 empty bands) and 11 min (42 empty bands) on 4 vCPUs (AMD EPYC).", "Together these used 5.4 vCPU-hours."]}}